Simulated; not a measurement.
{"material": "amorphous Zr₀.₉Al₀.₁O₁.₆₇N₀.₁₉ on GaN", "family": "amorphous insulators on GaN and silicon carbide", "design": {"channel": "GaN", "host": "Zr", "guest": "Al", "share": 0.1, "nitrogen": 0.1}, "what": "one periodic stack of amorphous Zr₀.₉Al₀.₁O₁.₆₇N₀.₁₉ and GaN(0001), with two interfaces", "formula": "Al4Ga120Zr34H18N128O71", "method": "Quenched from the melt with the learned potential PET-MAD, and partly relaxed in r²SCAN with the channel's inner planes held. The barriers use this stack's line-up, HSE06 edges for the channel, and dielectric-dependent PBE0 edges for the vibrating glass. The channel is two mirrored halves, whose backs are capped with hydrogen and face each other across a gap.", "check_against_measurements": {"summary": "Barriers for holes were compared with 18 photoemission values from three groups, mostly of simple oxides on GaN. A change of insulator within one group's values was 0.63 eV off, against 1.03 eV for predicting no change, but among the metal oxides alone it was hardly better than predicting no change. Barriers for electrons failed the same check (1.6 eV off, no better than no change), and oxynitrides, the interface's own dipole and the other properties are unchecked.", "properties": {"barrier for holes": {"bar": "missed, with an error in a change of 0.63 eV, where 0.5 was allowed and predicting no change gives 1.03", "least_change_taken_as_resolved": "0.65 eV"}}, "failed": {"barrier for electrons": "an error in a change of 1.63 eV, against a bar of 0.50 and 1.60 for predicting no change"}}, "known_limit": "Against 12 measured cases on GaN and SiC, ten of this method's conduction edges were within about 0.8 eV, as often high as low. MgO's was about 3 eV too low, and that of an oxide of Al and Ti 1.5 eV too high. So a change in the barrier for electrons between insulators was no better than predicting none.", "caveats": ["By our own rule, a cell is partly crystallised if its cations' strongest Bragg peak is over half a perfect crystal's. Glassy ones have 0.15 to 0.4 of it, and some lie between.", "The hybrid's gaps of these glasses can miss those of real films by about 2 eV either way. Silica's is 9.9 eV against a measured 8.9 (Afanas'ev and Stesmans, 2000), and MgO's barriers on GaN are 2.3 eV for holes and 0.1 for electrons, against a measured 1.2 and 2.8 (Supardan and colleagues, 2019)."], "against_photoemission": "This very pair wasn't compared. In the check's ZrO₂ on GaN, the insulator's conduction edge over the channel's valence edge is 0.32 eV below one group's measured value, and the barrier for holes is 0.75 eV above one group's measured value. Nitrogen moves the valence edge, and this design may miss by another amount.", "quench_ps": 13.8, "partly_crystallised": false, "strongest_bragg_peak_of_the_cations": 0.378, "barriers_ev": {"electrons": 0.97, "holes": 0.695}, "r2scan_gap_at_one_k_point_ev": 2.251, "largest_force_left_ev_angstrom": 0.075, "structure_from_learned_potential": {"lattice_angstrom": [[9.567, 5.524, 0.0], [-9.567, 5.524, 0.0], [0.0, 0.0, 44.401]], "sites_fractional": [["Ga", 0.9991, 0.5007, 0.6316], ["Ga", 0.1682, 0.835, 0.6348], ["Ga", 0.0004, 0.0056, 0.6303], ["Ga", 0.1676, 0.3443, 0.6299], ["Ga", 0.3383, 0.6725, 0.631], ["Ga", 0.3332, 0.1693, 0.6309], ["Ga", 0.5043, 0.5032, 0.6318], ["Ga", 0.6668, 0.8317, 0.6289], ["Ga", 0.497, 0.9999, 0.6348], ["Ga", 0.6695, 0.334, 0.6318], ["Ga", 0.8365, 0.6704, 0.6336], ["Ga", 0.8273, 0.1632, 0.6306], ["N", 0.1665, 0.6677, 0.6179], ["N", 0.3298, 0.0008, 0.6179], ["N", 0.1684, 0.1745, 0.6178], ["N", 0.3383, 0.5053, 0.617], ["N", 0.5022, 0.838, 0.6173], ["N", 0.502, 0.3344, 0.6179], ["N", 0.6713, 0.6673, 0.6164], ["N", 0.8332, 0.0014, 0.6161], ["N", 0.6624, 0.1643, 0.6172], ["N", 0.8344, 0.5031, 0.6181], ["N", 0.0029, 0.838, 0.6189], ["N", 0.9953, 0.3324, 0.6172], ["Ga", 0.1665, 0.6672, 0.5738], ["Ga", 0.3327, 0.9994, 0.5741], ["Ga", 0.1673, 0.1677, 0.5732], ["Ga", 0.3348, 0.5013, 0.5731], ["Ga", 0.5001, 0.8346, 0.5734], ["Ga", 0.5005, 0.3335, 0.5736], ["Ga", 0.6678, 0.6664, 0.573], ["Ga", 0.8334, 0.0004, 0.5726], ["Ga", 0.6652, 0.1656, 0.5735], ["Ga", 0.8334, 0.5006, 0.5738], ["Ga", 0.0008, 0.8334, 0.5742], ["Ga", 0.9989, 0.3332, 0.5731], ["N", 0.0, 0.5, 0.559], ["N", 0.1667, 0.8333, 0.559], ["N", 0.0, 0.0, 0.559], ["N", 0.1667, 0.3333, 0.559], ["N", 0.3333, 0.6667, 0.559], ["N", 0.3333, 0.1667, 0.559], ["N", 0.5, 0.5, 0.559], ["N", 0.6667, 0.8333, 0.559], ["N", 0.5, 0.0, 0.559], ["N", 0.6667, 0.3333, 0.559], ["N", 0.8333, 0.6667, 0.559], ["N", 0.8333, 0.1667, 0.559], ["Ga", 0.0, 0.5, 0.5149], ["Ga", 0.1667, 0.8333, 0.5149], ["Ga", 0.0, 0.0, 0.5149], ["Ga", 0.1667, 0.3333, 0.5149], ["Ga", 0.3333, 0.6667, 0.5149], ["Ga", 0.3333, 0.1667, 0.5149], ["Ga", 0.5, 0.5, 0.5149], ["Ga", 0.6667, 0.8333, 0.5149], ["Ga", 0.5, 0.0, 0.5149], ["Ga", 0.6667, 0.3333, 0.5149], ["Ga", 0.8333, 0.6667, 0.5149], ["Ga", 0.8333, 0.1667, 0.5149], ["N", 0.1667, 0.6667, 0.5005], ["N", 0.3333, 1.0, 0.5005], ["N", 0.1667, 0.1667, 0.5005], ["N", 0.3333, 0.5, 0.5005], ["N", 0.5, 0.8333, 0.5005], ["N", 0.5, 0.3333, 0.5005], ["N", 0.6667, 0.6667, 0.5005], ["N", 0.8333, 1.0, 0.5005], ["N", 0.6667, 0.1667, 0.5005], ["N", 0.8333, 0.5, 0.5005], ["N", 0.0, 0.8333, 0.5005], ["N", 1.0, 0.3333, 0.5005], ["Ga", 0.1667, 0.6667, 0.4564], ["Ga", 0.3333, 1.0, 0.4564], ["Ga", 0.1667, 0.1667, 0.4564], ["Ga", 0.3333, 0.5, 0.4564], ["Ga", 0.5, 0.8333, 0.4564], ["Ga", 0.5, 0.3333, 0.4564], ["Ga", 0.6667, 0.6667, 0.4564], ["Ga", 0.8333, 1.0, 0.4564], ["Ga", 0.6667, 0.1667, 0.4564], ["Ga", 0.8333, 0.5, 0.4564], ["Ga", 0.0, 0.8333, 0.4564], ["Ga", 1.0, 0.3333, 0.4564], ["N", 0.0, 0.5, 0.442], ["N", 0.1667, 0.8333, 0.442], ["N", 0.0, 0.0, 0.442], ["N", 0.1667, 0.3333, 0.442], ["N", 0.3333, 0.6667, 0.442], ["N", 0.3333, 0.1667, 0.442], ["N", 0.5, 0.5, 0.442], ["N", 0.6667, 0.8333, 0.442], ["N", 0.5, 0.0, 0.442], ["N", 0.6667, 0.3333, 0.442], ["N", 0.8333, 0.6667, 0.442], ["N", 0.8333, 0.1667, 0.442], ["Ga", 0.0, 0.5, 0.3979], ["Ga", 0.1667, 0.8333, 0.3979], ["Ga", 0.0, 0.0, 0.3979], ["Ga", 0.1667, 0.3333, 0.3979], ["Ga", 0.3333, 0.6667, 0.3979], ["Ga", 0.3333, 0.1667, 0.3979], ["Ga", 0.5, 0.5, 0.3979], ["Ga", 0.6667, 0.8333, 0.3979], ["Ga", 0.5, 0.0, 0.3979], ["Ga", 0.6667, 0.3333, 0.3979], ["Ga", 0.8333, 0.6667, 0.3979], ["Ga", 0.8333, 0.1667, 0.3979], ["N", 0.1667, 0.6667, 0.3835], ["N", 0.3333, 1.0, 0.3835], ["N", 0.1667, 0.1667, 0.3835], ["N", 0.3333, 0.5, 0.3835], ["N", 0.5, 0.8333, 0.3835], ["N", 0.5, 0.3333, 0.3835], ["N", 0.6667, 0.6667, 0.3835], ["N", 0.8333, 1.0, 0.3835], ["N", 0.6667, 0.1667, 0.3835], ["N", 0.8333, 0.5, 0.3835], ["N", 0.0, 0.8333, 0.3835], ["N", 1.0, 0.3333, 0.3835], ["H", 0.3333, 1.0, 0.3605], ["H", 0.1667, 0.1667, 0.3605], ["H", 0.3333, 0.5, 0.3605], ["H", 0.5, 0.8333, 0.3605], ["H", 0.6667, 0.6667, 0.3605], ["H", 0.6667, 0.1667, 0.3605], ["H", 0.8333, 0.5, 0.3605], ["H", 0.0, 0.8333, 0.3605], ["H", 1.0, 0.3333, 0.3605], ["Ga", 0.0045, 0.5038, 0.0], ["Ga", 0.1714, 0.8385, 0.0005], ["Ga", 0.006, 0.0049, 0.9991], ["Ga", 0.171, 0.3352, 0.0016], ["Ga", 0.3364, 0.6698, 0.9984], ["Ga", 0.3378, 0.1712, 0.9991], ["Ga", 0.5037, 0.5057, 0.0003], ["Ga", 0.6725, 0.8401, 0.9985], ["Ga", 0.5008, 0.0016, 0.9995], ["Ga", 0.6727, 0.3383, 0.0014], ["Ga", 0.8404, 0.6749, 1.0], ["Ga", 0.8363, 0.172, 0.0003], ["N", 0.1708, 0.6703, 0.0139], ["N", 0.3371, 0.0044, 0.0147], ["N", 0.1705, 0.1689, 0.0146], ["N", 0.3362, 0.5051, 0.0146], ["N", 0.5032, 0.8353, 0.013], ["N", 0.5054, 0.3394, 0.0144], ["N", 0.6731, 0.674, 0.0143], ["N", 0.8387, 0.0045, 0.014], ["N", 0.6675, 0.1679, 0.0146], ["N", 0.8393, 0.5067, 0.014], ["N", 0.0047, 0.8392, 0.0147], ["N", 0.0039, 0.3377, 0.0146], ["Ga", 0.1675, 0.6672, 0.0581], ["Ga", 0.334, 0.0008, 0.0583], ["Ga", 0.167, 0.1663, 0.0585], ["Ga", 0.334, 0.5012, 0.0584], ["Ga", 0.5005, 0.8334, 0.0577], ["Ga", 0.5004, 0.3341, 0.0583], ["Ga", 0.6678, 0.668, 0.0581], ["Ga", 0.8342, 0.0002, 0.058], ["Ga", 0.6665, 0.1663, 0.0585], ["Ga", 0.8344, 0.5013, 0.0584], ["Ga", 0.0006, 0.8344, 0.0584], ["Ga", 0.0004, 0.3338, 0.0585], ["N", 0.0, 0.5, 0.0729], ["N", 0.1667, 0.8333, 0.0729], ["N", 0.0, 0.0, 0.0729], ["N", 0.1667, 0.3333, 0.0729], ["N", 0.3333, 0.6667, 0.0729], ["N", 0.3333, 0.1667, 0.0729], ["N", 0.5, 0.5, 0.0729], ["N", 0.6667, 0.8333, 0.0729], ["N", 0.5, 0.0, 0.0729], ["N", 0.6667, 0.3333, 0.0729], ["N", 0.8333, 0.6667, 0.0729], ["N", 0.8333, 0.1667, 0.0729], ["Ga", 0.0, 0.5, 0.117], ["Ga", 0.1667, 0.8333, 0.117], ["Ga", 0.0, 0.0, 0.117], ["Ga", 0.1667, 0.3333, 0.117], ["Ga", 0.3333, 0.6667, 0.117], ["Ga", 0.3333, 0.1667, 0.117], ["Ga", 0.5, 0.5, 0.117], ["Ga", 0.6667, 0.8333, 0.117], ["Ga", 0.5, 0.0, 0.117], ["Ga", 0.6667, 0.3333, 0.117], ["Ga", 0.8333, 0.6667, 0.117], ["Ga", 0.8333, 0.1667, 0.117], ["N", 0.1667, 0.6667, 0.1314], ["N", 0.3333, 1.0, 0.1314], ["N", 0.1667, 0.1667, 0.1314], ["N", 0.3333, 0.5, 0.1314], ["N", 0.5, 0.8333, 0.1314], ["N", 0.5, 0.3333, 0.1314], ["N", 0.6667, 0.6667, 0.1314], ["N", 0.8333, 1.0, 0.1314], ["N", 0.6667, 0.1667, 0.1314], ["N", 0.8333, 0.5, 0.1314], ["N", 0.0, 0.8333, 0.1314], ["N", 1.0, 0.3333, 0.1314], ["Ga", 0.1667, 0.6667, 0.1755], ["Ga", 0.3333, 1.0, 0.1755], ["Ga", 0.1667, 0.1667, 0.1755], ["Ga", 0.3333, 0.5, 0.1755], ["Ga", 0.5, 0.8333, 0.1755], ["Ga", 0.5, 0.3333, 0.1755], ["Ga", 0.6667, 0.6667, 0.1755], ["Ga", 0.8333, 1.0, 0.1755], ["Ga", 0.6667, 0.1667, 0.1755], ["Ga", 0.8333, 0.5, 0.1755], ["Ga", 0.0, 0.8333, 0.1755], ["Ga", 1.0, 0.3333, 0.1755], ["N", 0.0, 0.5, 0.1899], ["N", 0.1667, 0.8333, 0.1899], ["N", 0.0, 0.0, 0.1899], ["N", 0.1667, 0.3333, 0.1899], ["N", 0.3333, 0.6667, 0.1899], ["N", 0.3333, 0.1667, 0.1899], ["N", 0.5, 0.5, 0.1899], ["N", 0.6667, 0.8333, 0.1899], ["N", 0.5, 0.0, 0.1899], ["N", 0.6667, 0.3333, 0.1899], ["N", 0.8333, 0.6667, 0.1899], ["N", 0.8333, 0.1667, 0.1899], ["Ga", 0.0, 0.5, 0.234], ["Ga", 0.1667, 0.8333, 0.234], ["Ga", 0.0, 0.0, 0.234], ["Ga", 0.1667, 0.3333, 0.234], ["Ga", 0.3333, 0.6667, 0.234], ["Ga", 0.3333, 0.1667, 0.234], ["Ga", 0.5, 0.5, 0.234], ["Ga", 0.6667, 0.8333, 0.234], ["Ga", 0.5, 0.0, 0.234], ["Ga", 0.6667, 0.3333, 0.234], ["Ga", 0.8333, 0.6667, 0.234], ["Ga", 0.8333, 0.1667, 0.234], ["N", 0.1667, 0.6667, 0.2484], ["N", 0.3333, 1.0, 0.2484], ["N", 0.1667, 0.1667, 0.2484], ["N", 0.3333, 0.5, 0.2484], ["N", 0.5, 0.8333, 0.2484], ["N", 0.5, 0.3333, 0.2484], ["N", 0.6667, 0.6667, 0.2484], ["N", 0.8333, 1.0, 0.2484], ["N", 0.6667, 0.1667, 0.2484], ["N", 0.8333, 0.5, 0.2484], ["N", 0.0, 0.8333, 0.2484], ["N", 1.0, 0.3333, 0.2484], ["H", 0.3333, 1.0, 0.2714], ["H", 0.1667, 0.1667, 0.2714], ["H", 0.3333, 0.5, 0.2714], ["H", 0.5, 0.8333, 0.2714], ["H", 0.6667, 0.6667, 0.2714], ["H", 0.6667, 0.1667, 0.2714], ["H", 0.8333, 0.5, 0.2714], ["H", 0.0, 0.8333, 0.2714], ["H", 1.0, 0.3333, 0.2714], ["N", 0.4603, 0.9917, 0.6761], ["Zr", 0.6687, 0.6696, 0.6988], ["N", 0.474, 0.044, 0.9017], ["O", 0.4078, 0.2424, 0.8992], ["O", 0.6793, 0.2895, 0.7857], ["O", 0.0625, 0.841, 0.7374], ["O", 0.0049, 0.5366, 0.8373], ["O", 0.6814, 0.3122, 0.673], ["N", 0.09, 0.0866, 0.7315], ["O", 0.2718, 0.2512, 0.7782], ["O", 0.8322, 0.8308, 0.8394], ["O", 0.0094, 0.3258, 0.7924], ["O", 0.241, 0.3686, 0.728], ["Zr", 0.2411, 0.2299, 0.9265], ["O", 0.6923, 0.8556, 0.9561], ["Zr", 0.3027, 0.0285, 0.8773], ["O", 0.4177, 0.9683, 0.846], ["O", 0.8093, 0.1377, 0.673], ["Zr", 0.7983, 0.4312, 0.8241], ["O", 0.9981, 0.4386, 0.8995], ["O", 0.187, 0.3434, 0.9597], ["Zr", 0.6716, 0.6707, 0.9349], ["O", 0.8105, 0.5712, 0.791], ["O", 0.1619, 0.8408, 0.9594], ["Zr", 0.171, 0.208, 0.6941], ["Zr", 0.9912, 0.2737, 0.8726], ["Zr", 0.5421, 0.0895, 0.7648], ["O", 0.2226, 0.8422, 0.9024], ["O", 0.5211, 0.644, 0.732], ["O", 0.0435, 0.21, 0.91], ["O", 0.8519, 0.6774, 0.6757], ["Zr", 0.0373, 0.8488, 0.9304], ["Zr", 0.6732, 0.6382, 0.8168], ["O", 0.4428, 0.8679, 0.7956], ["Al", 0.4786, 0.8424, 0.836], ["O", 0.0074, 0.4943, 0.9574], ["O", 0.1585, 0.6828, 0.7893], ["Zr", 0.7225, 0.4523, 0.7534], ["O", 0.1068, 0.9147, 0.793], ["Zr", 0.838, 0.3077, 0.7014], ["N", 0.9539, 0.0435, 0.7868], ["Zr", 0.3776, 0.5721, 0.871], ["O", 0.3523, 0.5756, 0.7816], ["Zr", 0.3936, 0.8469, 0.9214], ["O", 0.2943, 0.694, 0.8405], ["O", 0.1829, 0.6563, 0.7158], ["Zr", 0.4081, 0.2706, 0.818], ["Zr", 0.8438, 0.4584, 0.9268], ["O", 0.014, 0.0085, 0.9561], ["Zr", 0.2241, 0.0456, 0.7569], ["O", 0.1321, 0.8419, 0.8494], ["Zr", 0.8596, 0.0441, 0.9326], ["O", 0.1727, 0.3767, 0.6721], ["O", 0.1496, 0.0308, 0.9044], ["Zr", 0.1708, 0.5305, 0.8084], ["O", 0.839, 0.1697, 0.9594], ["O", 0.5382, 0.5262, 0.6721], ["O", 0.699, 0.3033, 0.8976], ["O", 0.3823, 0.0825, 0.7931], ["Al", 0.1784, 0.5327, 0.6889], ["O", 0.2378, 0.1211, 0.8413], ["O", 0.9664, 0.1191, 0.8434], ["O", 0.7941, 0.9037, 0.7212], ["Zr", 0.8323, 0.1191, 0.8077], ["Zr", 0.6363, 0.1187, 0.8702], ["O", 0.5568, 0.2621, 0.8445], ["Zr", 0.101, 0.6552, 0.875], ["O", 0.8216, 0.2586, 0.8428], ["O", 0.4859, 0.9983, 0.9574], ["O", 0.3271, 0.189, 0.6741], ["O", 0.6874, 0.5043, 0.9183], ["Zr", 0.0073, 0.6872, 0.7075], ["O", 0.5185, 0.5456, 0.9602], ["Zr", 0.7117, 0.8614, 0.8727], ["O", 0.1646, 0.8111, 0.6763], ["Zr", 0.1721, 0.4875, 0.9342], ["O", 0.5808, 0.6326, 0.8908], ["O", 0.8868, 0.4837, 0.7271], ["O", 0.8329, 0.8543, 0.9074], ["O", 0.544, 0.4022, 0.7313], ["Zr", 0.5168, 0.1883, 0.9361], ["Al", 0.3409, 0.8203, 0.6974], ["O", 0.3021, 0.4323, 0.9067], ["O", 0.9597, 0.2522, 0.7244], ["O", 0.0031, 0.4845, 0.6743], ["Zr", 0.2517, 0.862, 0.8116], ["O", 0.3324, 0.6755, 0.6727], ["Zr", 0.0724, 0.2332, 0.7582], ["O", 0.7063, 0.7696, 0.7796], ["Zr", 0.4156, 0.4563, 0.7541], ["O", 0.5016, 0.8157, 0.8842], ["O", 0.6642, 0.9828, 0.8371], ["O", 0.6949, 0.333, 0.9596], ["Zr", 0.0267, 0.9835, 0.8268], ["O", 0.4606, 0.8627, 0.7317], ["O", 0.3191, 0.6708, 0.9555], ["O", 0.6622, 0.2221, 0.7283], ["Zr", 0.8962, 0.8706, 0.7535], ["O", 0.6983, 0.836, 0.6699], ["N", 0.3544, 0.19, 0.9572], ["Zr", 0.4906, 0.1666, 0.6961], ["O", 0.9973, 0.0492, 0.6716], ["O", 0.5444, 0.7129, 0.8363], ["Al", 0.8265, 0.9953, 0.6867], ["O", 0.4379, 0.4302, 0.8486], ["O", 0.2551, 0.6358, 0.8989], ["Zr", 0.528, 0.7918, 0.7636], ["O", 0.7971, 0.661, 0.7331], ["N", 0.7373, 0.541, 0.8482], ["O", 0.1741, 0.4239, 0.8504], ["N", 0.7706, 0.0654, 0.8921], ["O", 0.5345, 0.4543, 0.7914], ["N", 0.3839, 0.0626, 0.7339], ["Zr", 0.5862, 0.4265, 0.8789], ["O", 0.6879, 0.0269, 0.7733], ["O", 0.9637, 0.6564, 0.9053], ["O", 0.8536, 0.6948, 0.9574]]}, "structure_after_r2scan": {"lattice_angstrom": [[9.567, 5.524, 0.0], [-9.567, 5.524, 0.0], [0.0, 0.0, 44.401]], "sites_fractional": [["Ga", 0.998, 0.4977, 0.6319], ["Ga", 0.1673, 0.8321, 0.6352], ["Ga", 0.9989, 0.0027, 0.6305], ["Ga", 0.1666, 0.3412, 0.6304], ["Ga", 0.3371, 0.6699, 0.6312], ["Ga", 0.3316, 0.1668, 0.6311], ["Ga", 0.5032, 0.5006, 0.6321], ["Ga", 0.6656, 0.8289, 0.6291], ["Ga", 0.4958, 0.9972, 0.635], ["Ga", 0.6684, 0.3311, 0.6322], ["Ga", 0.8353, 0.6678, 0.6338], ["Ga", 0.8262, 0.1601, 0.6308], ["N", 0.1653, 0.6651, 0.618], ["N", 0.3287, 0.9985, 0.6181], ["N", 0.1669, 0.1718, 0.6178], ["N", 0.3371, 0.5028, 0.6172], ["N", 0.5012, 0.8353, 0.6174], ["N", 0.501, 0.332, 0.6181], ["N", 0.6702, 0.6646, 0.6166], ["N", 0.8321, 0.9985, 0.6161], ["N", 0.6618, 0.1621, 0.6173], ["N", 0.8335, 0.5006, 0.6184], ["N", 0.0021, 0.8356, 0.6191], ["N", 0.9945, 0.3298, 0.6173], ["Ga", 0.1664, 0.667, 0.574], ["Ga", 0.3326, 0.9991, 0.5742], ["Ga", 0.1671, 0.1675, 0.5733], ["Ga", 0.3346, 0.501, 0.5733], ["Ga", 0.5, 0.8345, 0.5735], ["Ga", 0.5005, 0.3334, 0.5738], ["Ga", 0.6677, 0.6661, 0.5732], ["Ga", 0.8332, 0.0001, 0.5727], ["Ga", 0.6651, 0.1654, 0.5737], ["Ga", 0.8332, 0.5003, 0.574], ["Ga", 0.0007, 0.8331, 0.5744], ["Ga", 0.9989, 0.3329, 0.5733], ["N", 0.0, 0.5, 0.559], ["N", 0.1667, 0.8333, 0.559], ["N", 0.0, 0.0, 0.559], ["N", 0.1667, 0.3333, 0.559], ["N", 0.3333, 0.6667, 0.559], ["N", 0.3333, 0.1667, 0.559], ["N", 0.5, 0.5, 0.559], ["N", 0.6667, 0.8333, 0.559], ["N", 0.5, 0.0, 0.559], ["N", 0.6667, 0.3333, 0.559], ["N", 0.8333, 0.6667, 0.559], ["N", 0.8333, 0.1667, 0.559], ["Ga", 0.0, 0.5, 0.5149], ["Ga", 0.1667, 0.8333, 0.5149], ["Ga", 0.0, 0.0, 0.5149], ["Ga", 0.1667, 0.3333, 0.5149], ["Ga", 0.3333, 0.6667, 0.5149], ["Ga", 0.3333, 0.1667, 0.5149], ["Ga", 0.5, 0.5, 0.5149], ["Ga", 0.6667, 0.8333, 0.5149], ["Ga", 0.5, 0.0, 0.5149], ["Ga", 0.6667, 0.3333, 0.5149], ["Ga", 0.8333, 0.6667, 0.5149], ["Ga", 0.8333, 0.1667, 0.5149], ["N", 0.1667, 0.6667, 0.5005], ["N", 0.3333, 1.0, 0.5005], ["N", 0.1667, 0.1667, 0.5005], ["N", 0.3333, 0.5, 0.5005], ["N", 0.5, 0.8333, 0.5005], ["N", 0.5, 0.3333, 0.5005], ["N", 0.6667, 0.6667, 0.5005], ["N", 0.8333, 1.0, 0.5005], ["N", 0.6667, 0.1667, 0.5005], ["N", 0.8333, 0.5, 0.5005], ["N", 0.0, 0.8333, 0.5005], ["N", 1.0, 0.3333, 0.5005], ["Ga", 0.1667, 0.6667, 0.4564], ["Ga", 0.3333, 1.0, 0.4564], ["Ga", 0.1667, 0.1667, 0.4564], ["Ga", 0.3333, 0.5, 0.4564], ["Ga", 0.5, 0.8333, 0.4564], ["Ga", 0.5, 0.3333, 0.4564], ["Ga", 0.6667, 0.6667, 0.4564], ["Ga", 0.8333, 1.0, 0.4564], ["Ga", 0.6667, 0.1667, 0.4564], ["Ga", 0.8333, 0.5, 0.4564], ["Ga", 0.0, 0.8333, 0.4564], ["Ga", 1.0, 0.3333, 0.4564], ["N", 0.0, 0.5, 0.442], ["N", 0.1667, 0.8333, 0.442], ["N", 0.0, 0.0, 0.442], ["N", 0.1667, 0.3333, 0.442], ["N", 0.3333, 0.6667, 0.442], ["N", 0.3333, 0.1667, 0.442], ["N", 0.5, 0.5, 0.442], ["N", 0.6667, 0.8333, 0.442], ["N", 0.5, 0.0, 0.442], ["N", 0.6667, 0.3333, 0.442], ["N", 0.8333, 0.6667, 0.442], ["N", 0.8333, 0.1667, 0.442], ["Ga", 0.0, 0.5, 0.3979], ["Ga", 0.1667, 0.8333, 0.3979], ["Ga", 0.0, 0.0, 0.3979], ["Ga", 0.1667, 0.3333, 0.3979], ["Ga", 0.3333, 0.6667, 0.3979], ["Ga", 0.3333, 0.1667, 0.3979], ["Ga", 0.5, 0.5, 0.3979], ["Ga", 0.6667, 0.8333, 0.3979], ["Ga", 0.5, 0.0, 0.3979], ["Ga", 0.6667, 0.3333, 0.3979], ["Ga", 0.8333, 0.6667, 0.3979], ["Ga", 0.8333, 0.1667, 0.3979], ["N", 0.1667, 0.6667, 0.3835], ["N", 0.3333, 1.0, 0.3835], ["N", 0.1667, 0.1667, 0.3835], ["N", 0.3333, 0.5, 0.3835], ["N", 0.5, 0.8333, 0.3835], ["N", 0.5, 0.3333, 0.3835], ["N", 0.6667, 0.6667, 0.3835], ["N", 0.8333, 1.0, 0.3835], ["N", 0.6667, 0.1667, 0.3835], ["N", 0.8333, 0.5, 0.3835], ["N", 0.0, 0.8333, 0.3835], ["N", 1.0, 0.3333, 0.3835], ["H", 0.3333, 1.0, 0.3605], ["H", 0.1667, 0.1667, 0.3605], ["H", 0.3333, 0.5, 0.3605], ["H", 0.5, 0.8333, 0.3605], ["H", 0.6667, 0.6667, 0.3605], ["H", 0.6667, 0.1667, 0.3605], ["H", 0.8333, 0.5, 0.3605], ["H", 0.0, 0.8333, 0.3605], ["H", 1.0, 0.3333, 0.3605], ["Ga", 0.0006, 0.4996, 0.9999], ["Ga", 0.1673, 0.8346, 0.0006], ["Ga", 0.0026, 0.0009, 0.9989], ["Ga", 0.1671, 0.3309, 0.0016], ["Ga", 0.3321, 0.6655, 0.9985], ["Ga", 0.3345, 0.1676, 0.9993], ["Ga", 0.4997, 0.5018, 0.0008], ["Ga", 0.6689, 0.8354, 0.9988], ["Ga", 0.497, 0.9969, 0.9995], ["Ga", 0.6687, 0.3336, 0.0014], ["Ga", 0.8363, 0.6709, 0.0001], ["Ga", 0.8326, 0.1674, 0.0003], ["N", 0.1669, 0.6665, 0.014], ["N", 0.3338, 0.0003, 0.0147], ["N", 0.1671, 0.1651, 0.0146], ["N", 0.3322, 0.5012, 0.0146], ["N", 0.4997, 0.8311, 0.013], ["N", 0.5024, 0.3358, 0.0146], ["N", 0.6697, 0.6699, 0.0145], ["N", 0.8356, 0.0005, 0.014], ["N", 0.6641, 0.1636, 0.0146], ["N", 0.8357, 0.5027, 0.0139], ["N", 0.0011, 0.8356, 0.0147], ["N", 0.0002, 0.3337, 0.0146], ["Ga", 0.167, 0.6667, 0.0581], ["Ga", 0.3336, 0.0004, 0.0583], ["Ga", 0.1666, 0.1659, 0.0584], ["Ga", 0.3334, 0.5007, 0.0584], ["Ga", 0.5001, 0.8329, 0.0577], ["Ga", 0.5001, 0.3336, 0.0583], ["Ga", 0.6675, 0.6676, 0.0582], ["Ga", 0.8339, 0.9998, 0.0579], ["Ga", 0.6661, 0.1657, 0.0584], ["Ga", 0.834, 0.5009, 0.0583], ["Ga", 0.0002, 0.8341, 0.0584], ["Ga", 0.9999, 0.3334, 0.0585], ["N", 0.0, 0.5, 0.0729], ["N", 0.1667, 0.8333, 0.0729], ["N", 0.0, 0.0, 0.0729], ["N", 0.1667, 0.3333, 0.0729], ["N", 0.3333, 0.6667, 0.0729], ["N", 0.3333, 0.1667, 0.0729], ["N", 0.5, 0.5, 0.0729], ["N", 0.6667, 0.8333, 0.0729], ["N", 0.5, 0.0, 0.0729], ["N", 0.6667, 0.3333, 0.0729], ["N", 0.8333, 0.6667, 0.0729], ["N", 0.8333, 0.1667, 0.0729], ["Ga", 0.0, 0.5, 0.117], ["Ga", 0.1667, 0.8333, 0.117], ["Ga", 0.0, 0.0, 0.117], ["Ga", 0.1667, 0.3333, 0.117], ["Ga", 0.3333, 0.6667, 0.117], ["Ga", 0.3333, 0.1667, 0.117], ["Ga", 0.5, 0.5, 0.117], ["Ga", 0.6667, 0.8333, 0.117], ["Ga", 0.5, 0.0, 0.117], ["Ga", 0.6667, 0.3333, 0.117], ["Ga", 0.8333, 0.6667, 0.117], ["Ga", 0.8333, 0.1667, 0.117], ["N", 0.1667, 0.6667, 0.1314], ["N", 0.3333, 1.0, 0.1314], ["N", 0.1667, 0.1667, 0.1314], ["N", 0.3333, 0.5, 0.1314], ["N", 0.5, 0.8333, 0.1314], ["N", 0.5, 0.3333, 0.1314], ["N", 0.6667, 0.6667, 0.1314], ["N", 0.8333, 1.0, 0.1314], ["N", 0.6667, 0.1667, 0.1314], ["N", 0.8333, 0.5, 0.1314], ["N", 0.0, 0.8333, 0.1314], ["N", 1.0, 0.3333, 0.1314], ["Ga", 0.1667, 0.6667, 0.1755], ["Ga", 0.3333, 1.0, 0.1755], ["Ga", 0.1667, 0.1667, 0.1755], ["Ga", 0.3333, 0.5, 0.1755], ["Ga", 0.5, 0.8333, 0.1755], ["Ga", 0.5, 0.3333, 0.1755], ["Ga", 0.6667, 0.6667, 0.1755], ["Ga", 0.8333, 1.0, 0.1755], ["Ga", 0.6667, 0.1667, 0.1755], ["Ga", 0.8333, 0.5, 0.1755], ["Ga", 0.0, 0.8333, 0.1755], ["Ga", 1.0, 0.3333, 0.1755], ["N", 0.0, 0.5, 0.1899], ["N", 0.1667, 0.8333, 0.1899], ["N", 0.0, 0.0, 0.1899], ["N", 0.1667, 0.3333, 0.1899], ["N", 0.3333, 0.6667, 0.1899], ["N", 0.3333, 0.1667, 0.1899], ["N", 0.5, 0.5, 0.1899], ["N", 0.6667, 0.8333, 0.1899], ["N", 0.5, 0.0, 0.1899], ["N", 0.6667, 0.3333, 0.1899], ["N", 0.8333, 0.6667, 0.1899], ["N", 0.8333, 0.1667, 0.1899], ["Ga", 0.0, 0.5, 0.234], ["Ga", 0.1667, 0.8333, 0.234], ["Ga", 0.0, 0.0, 0.234], ["Ga", 0.1667, 0.3333, 0.234], ["Ga", 0.3333, 0.6667, 0.234], ["Ga", 0.3333, 0.1667, 0.234], ["Ga", 0.5, 0.5, 0.234], ["Ga", 0.6667, 0.8333, 0.234], ["Ga", 0.5, 0.0, 0.234], ["Ga", 0.6667, 0.3333, 0.234], ["Ga", 0.8333, 0.6667, 0.234], ["Ga", 0.8333, 0.1667, 0.234], ["N", 0.1667, 0.6667, 0.2484], ["N", 0.3333, 1.0, 0.2484], ["N", 0.1667, 0.1667, 0.2484], ["N", 0.3333, 0.5, 0.2484], ["N", 0.5, 0.8333, 0.2484], ["N", 0.5, 0.3333, 0.2484], ["N", 0.6667, 0.6667, 0.2484], ["N", 0.8333, 1.0, 0.2484], ["N", 0.6667, 0.1667, 0.2484], ["N", 0.8333, 0.5, 0.2484], ["N", 0.0, 0.8333, 0.2484], ["N", 1.0, 0.3333, 0.2484], ["H", 0.3333, 1.0, 0.2714], ["H", 0.1667, 0.1667, 0.2714], ["H", 0.3333, 0.5, 0.2714], ["H", 0.5, 0.8333, 0.2714], ["H", 0.6667, 0.6667, 0.2714], ["H", 0.6667, 0.1667, 0.2714], ["H", 0.8333, 0.5, 0.2714], ["H", 0.0, 0.8333, 0.2714], ["H", 1.0, 0.3333, 0.2714], ["N", 0.458, 0.9858, 0.6763], ["Zr", 0.664, 0.6632, 0.6994], ["N", 0.4604, 0.0296, 0.9018], ["O", 0.3948, 0.2263, 0.8993], ["O", 0.67, 0.275, 0.7857], ["O", 0.056, 0.8289, 0.7373], ["O", 0.9908, 0.5175, 0.8378], ["O", 0.6785, 0.3068, 0.6733], ["N", 0.0837, 0.0747, 0.7317], ["O", 0.2635, 0.237, 0.7786], ["O", 0.8231, 0.8163, 0.8394], ["O", 0.9982, 0.3108, 0.7924], ["O", 0.2343, 0.356, 0.7285], ["Zr", 0.2272, 0.2139, 0.9266], ["O", 0.6858, 0.8443, 0.9565], ["Zr", 0.2888, 0.0119, 0.8774], ["O", 0.4059, 0.9516, 0.8461], ["O", 0.8054, 0.1303, 0.673], ["Zr", 0.7837, 0.4135, 0.8245], ["O", 0.9882, 0.4238, 0.8998], ["O", 0.1754, 0.3315, 0.9598], ["Zr", 0.662, 0.6576, 0.9348], ["O", 0.7999, 0.5559, 0.7916], ["O", 0.151, 0.8309, 0.9596], ["Zr", 0.1659, 0.1993, 0.6947], ["Zr", 0.9781, 0.2584, 0.8723], ["Zr", 0.5344, 0.0763, 0.7639], ["O", 0.21, 0.8263, 0.9025], ["O", 0.5148, 0.6329, 0.7327], ["O", 0.0302, 0.1946, 0.9097], ["O", 0.8484, 0.6712, 0.6759], ["Zr", 0.026, 0.8342, 0.9302], ["Zr", 0.6675, 0.6269, 0.8169], ["O", 0.4305, 0.847, 0.7962], ["Al", 0.4663, 0.8237, 0.8367], ["O", 0.9983, 0.4837, 0.9576], ["O", 0.144, 0.6676, 0.79], ["Zr", 0.7152, 0.4398, 0.7535], ["O", 0.0978, 0.9023, 0.7927], ["Zr", 0.8344, 0.2989, 0.7017], ["N", 0.9444, 0.0309, 0.7869], ["Zr", 0.3632, 0.5518, 0.8706], ["O", 0.337, 0.5567, 0.7817], ["Zr", 0.3826, 0.8332, 0.921], ["O", 0.2811, 0.6754, 0.8409], ["O", 0.1783, 0.6487, 0.716], ["Zr", 0.3983, 0.256, 0.818], ["Zr", 0.8328, 0.4427, 0.9265], ["O", 0.0086, 0.0008, 0.956], ["Zr", 0.2168, 0.0309, 0.7564], ["O", 0.1211, 0.8253, 0.8494], ["Zr", 0.8491, 0.0307, 0.9326], ["O", 0.1706, 0.3708, 0.6726], ["O", 0.1361, 0.0153, 0.9041], ["Zr", 0.1578, 0.5149, 0.8082], ["O", 0.8321, 0.1583, 0.9594], ["O", 0.5344, 0.5201, 0.6724], ["O", 0.6848, 0.2862, 0.8979], ["O", 0.3745, 0.0659, 0.7924], ["Al", 0.1763, 0.527, 0.689], ["O", 0.2285, 0.1036, 0.8407], ["O", 0.9544, 0.1029, 0.8435], ["O", 0.7893, 0.8945, 0.7214], ["Zr", 0.82, 0.1034, 0.8078], ["Zr", 0.6205, 0.0971, 0.8701], ["O", 0.5472, 0.2478, 0.8446], ["Zr", 0.0892, 0.6397, 0.8749], ["O", 0.8077, 0.2403, 0.843], ["O", 0.477, 0.9884, 0.9575], ["O", 0.3234, 0.1834, 0.6742], ["O", 0.676, 0.4895, 0.9185], ["Zr", 0.0013, 0.6766, 0.7073], ["O", 0.5109, 0.5367, 0.9607], ["Zr", 0.7004, 0.8452, 0.8727], ["O", 0.1622, 0.8052, 0.6766], ["Zr", 0.1623, 0.4762, 0.9342], ["O", 0.5665, 0.6197, 0.8916], ["O", 0.8815, 0.4743, 0.7273], ["O", 0.8222, 0.8402, 0.9076], ["O", 0.5357, 0.3885, 0.7321], ["Zr", 0.5068, 0.1758, 0.9361], ["Al", 0.3359, 0.8152, 0.6974], ["O", 0.2879, 0.4159, 0.9068], ["O", 0.9529, 0.2391, 0.7245], ["O", 0.0003, 0.4786, 0.6746], ["Zr", 0.2421, 0.8478, 0.8116], ["O", 0.329, 0.6706, 0.6728], ["Zr", 0.0653, 0.2195, 0.759], ["O", 0.6996, 0.7586, 0.7798], ["Zr", 0.407, 0.4446, 0.755], ["O", 0.4919, 0.8082, 0.8828], ["O", 0.6528, 0.9652, 0.8368], ["O", 0.685, 0.321, 0.9598], ["Zr", 0.0176, 0.9703, 0.8268], ["O", 0.4553, 0.8573, 0.7324], ["O", 0.309, 0.6596, 0.9558], ["O", 0.6585, 0.2137, 0.7285], ["Zr", 0.8905, 0.8595, 0.7537], ["O", 0.6948, 0.8298, 0.6701], ["N", 0.3463, 0.181, 0.9574], ["Zr", 0.4865, 0.1604, 0.6958], ["O", 0.993, 0.0423, 0.6718], ["O", 0.5332, 0.6945, 0.8365], ["Al", 0.8226, 0.9884, 0.6872], ["O", 0.421, 0.4087, 0.8496], ["O", 0.2462, 0.6228, 0.899], ["Zr", 0.5218, 0.7814, 0.764], ["O", 0.7886, 0.6492, 0.7335], ["N", 0.7242, 0.5259, 0.8487], ["O", 0.1606, 0.4068, 0.8506], ["N", 0.7558, 0.0472, 0.8925], ["O", 0.5242, 0.4414, 0.7922], ["N", 0.3786, 0.0547, 0.733], ["Zr", 0.573, 0.4085, 0.8792], ["O", 0.6761, 0.0099, 0.7736], ["O", 0.9524, 0.6407, 0.9054], ["O", 0.8448, 0.6855, 0.9576]]}, "definitions": "The barrier for holes is the channel's valence edge less the insulator's, and that for electrons is the insulator's conduction edge less the channel's. By our own rule, the glass's valence edge passes over one filled level for every 20 anions, which in oxides usually puts it 0.2 to 0.7 eV under the highest, and with nitrogen can put it further. Its conduction edge passes over up to as many empty levels that are spread over fewer than ten atoms.", "run_times": ["r²SCAN and HSE06 on the channel's crystal (4 atoms): 11 s on 16 vCPUs (Intel Xeon).", "melt, quench and vibrations of the glass with PET-MAD, 6 runs (103 atoms): 1,138 to 2,050 s each on 4 vCPUs (AMD EPYC, Intel Xeon).", "r²SCAN relaxation of the glass in the DFT code, 6 runs (103 atoms): 181 to 484 s each on 16 vCPUs (AMD EPYC, Intel Xeon).", "levels of the glass in the DFT code, once with HSE06 and twice with dielectric-dependent PBE0, 6 runs (103 atoms): 314 to 489 s each on 16 vCPUs (Intel Xeon).", "melt and quench of the insulator on the channel with PET-MAD, 10 runs (285 atoms): 748 to 1,606 s each on 16 vCPUs (AMD EPYC, Intel Xeon).", "r²SCAN relaxation of the stack in the DFT code, 10 runs (375 atoms): 506 to 958 s each on 16 vCPUs (Intel Xeon)."]}